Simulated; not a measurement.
{"formula": "Rb4BiPu3Se8", "space_group": "R-3m", "property": "effective masses", "method": {"name": "r²SCAN+rVV10 without spin–orbit coupling or phonons, as the bare bands' conductivity masses, averaged over each edge's carriers at 300 K", "program": "The DFT code and BoltzTraP2 26.3.1"}, "notes": ["A carrier's mass is the harmonic mean over directions.", "The distance to the next band is the least at one k-point, among the states within 0.1 eV of the edge.", "A density-of-states mass is that of one band with both spins which would hold as many carriers.", "The moments are held in their order, which a real crystal may have lost at 300 K. Another order, even of nearly the same energy, can halve or double a heavy mass.", "Values are capped at 50 mₑ. A heavier mass is only rough, and the interpolation's noise can make it far too light.", "The calculated cell is nearly 4 copies of a smaller one. That folds the bands, so the next band can be the same one, brought from another wavevector.", "In reality an actinide's 5f bands are much changed by spin–orbit coupling and by correlation, which are left out, so the figures for any edge that is made of them are only a rough guide.", "The remaining notes are on the crystal's structure and ground state.", "A partly filled 5f shell has several states in r²SCAN, and a calculation can end in one that is up to 0.1 eV per atom above the lowest, with another gap and another ranking of the magnetic orders.", "r²SCAN puts the filled 5f levels of plutonium too high and the empty ones too low, so the real gap may be much wider than r²SCAN's.", "With spin–orbit coupling a gap in r²SCAN+rVV10 is usually too narrow, so it needn't be nearer the real one than the gap without.", "r²SCAN+rVV10 can choose the wrong magnetic order, or give one to a crystal that really has none."], "caution": "Some of these results are doubtful; see the notes after them.", "values": {"electron_mass_mₑ": 18, "electron_masses_by_direction_mₑ": {"in the ab plane": 14, "along c": "over 50"}, "electron_density_of_states_mass_mₑ": 16, "effective_density_of_conduction_states_at_300_K_per_cm3": 1.6e+21, "distance_to_the_next_conduction_band_of_its_spin_eV": 0.0, "distance_to_the_conduction_bottom_of_the_other_spin_eV": 0.66, "hole_mass_mₑ": "over 50", "hole_masses_by_direction_mₑ": {"in the ab plane": "over 50", "along c": "over 50"}, "hole_density_of_states_mass_mₑ": 22, "effective_density_of_valence_states_at_300_K_per_cm3": 2.5e+21, "distance_to_the_next_valence_band_of_its_spin_eV": 0.0, "distance_to_the_valence_top_of_the_other_spin_eV": 1.12}, "structure": {"cell": {"a": 8.634, "c": 23.578}, "sites": [["Rb", "3a", 0, 0, 0], ["Rb", "9e", 0.5, 0, 0], ["Bi", "3b", 0, 0, 0.5], ["Pu", "9d", 0.5, 0, 0.5], ["Se", "6c", 0, 0, 0.2332], ["Se", "18h", 0.1655, 0.8345, 0.0997]], "relaxed_in": "r²SCAN+rVV10", "starting_structure": "a calculated one from the Alexandria database"}, "ground_state": {"method": "r²SCAN+rVV10", "program": "dft", "energy_above_hull_meV_per_atom": 0, "magnetic_order": "ferromagnetic", "kind_of_order_is_decided_in_this_method": false}, "notes_on_the_results": {"notes": ["Electrons: 13.5 mₑ in the ab plane and 51 along c, with a harmonic mean of 17.8. Their density-of-states mass, that of one band with both spins which would hold as many carriers as all their valleys do, is 15.6 mₑ. At the edge's own wavevector, the next band of its spin lies 0.05 eV higher. Among the states within 0.1 eV of the edge, that vertical distance falls to zero. The other spin's edge lies about 0.66 eV higher.", "Holes: 97 mₑ in the ab plane and 3200 along c, with a harmonic mean of 140. Their density-of-states mass, that of one band with both spins which would hold as many carriers as all their valleys do, is 21.5 mₑ. At the edge's own wavevector, the next band of its spin lies 0.04 eV lower. Among the states within 0.1 eV of the edge, that vertical distance falls to zero. The other spin's edge lies about 1.12 eV lower.", "The gap of these bands, 0.91 eV, is well under HSE06's, 2.52, so their edges may be other states than the real ones, or have other shapes.", "The remaining notes are on the crystal's structure and ground state.", "The ground state's moments on plutonium are the spins alone, without the orbital moments that spin–orbit coupling brings. The real moments on plutonium, and their order, may be quite different, or they may vanish.", "The magnetic order is undecided, since the lowest states are too close to rank with confidence."], "on_the_method": {"known_error": "We have no test on magnets or on bands as narrow as its electrons' and holes', whose masses depend strongly on the functional, and whose real carriers often hop as small polarons."}}, "run_times": {"this_property": ["r²SCAN+rVV10 single point with band energies, 6 runs (16 atoms, 98 k-points, spin-polarised): from 44 s (bands at 1 k-point) to 11 min (bands at 220 k-points) on 16 vCPUs, summing to 40 min.", "BoltzTraP2, band interpolation and Boltzmann transport (16 atoms, 17 bands, 314 irreducible k-points): 5 s on 4 vCPUs (AMD EPYC).", "Together these used 11 vCPU-hours."]}}